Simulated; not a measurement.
{"formula": "CaTaWO6", "space_group": "P4_2nm", "property": "relaxed structure and formation energy", "method": {"name": "r²SCAN+U (U = 3 eV on W)", "program": "dft", "known_error": "On oxides and halides with a U in our tests, it missed measured formation enthalpies by 0.03 eV per atom and volumes by 1% on average. Its competing phases and elements may have used one too. Put on one zero, their energies agreed within 0.13 meV per atom in nine of ten, but about one magnetic run in fifty ended in another state."}, "notes": ["A learned potential took the relaxation's first steps, and DFT finished it. No distortion of lower symmetry was looked for, except any that an order of spins or orbitals brings, so the crystal may be unstable against one.", "The values with spin–orbit coupling rest on a further run, with no atom moved and the spins started along c. All the others leave it out.", "The hull is built from a list of measured and predicted phases of these elements, in the same method. Most of those were relaxed by a learned potential and then loosely by DFT, which in a few left the potential's cell as it was.", "The energies of the metals with a U, and of O₂, F₂ and Cl₂, each have a shift that is fitted to measured formation enthalpies.", "A label such as O1 counts that element's sites, in the structure's order.", "The formation energy is relative to fcc Ca, bcc Ta, W's fitted energy and O₂'s fitted energy.", "Our list of phases has no other structure of this formula, so none was compared.", "The formation energy isn't corrected for spin–orbit coupling.", "The gap in r²SCAN+U may be too narrow, but a U on Mo or W can also open a gap in a crystal that is really a metal.", "The magnetic orders were compared without spin–orbit coupling, which is strong on W, and can change which is lowest.", "r²SCAN+U can choose the wrong magnetic order, or give one to a crystal that really has none.", "A U can give moments to a compound with one d electron that really has none, as it does the metal SrVO₃, and VO₂, whose ions really pair."], "caution": "Some of these results are doubtful; see the notes after them.", "structure": {"cell": {"a": 4.826, "c": 9.645}, "sites": [["Ca", "2a", 0, 0, 0], ["Ta", "2a", 0, 0, 0.3391], ["W", "2a", 0, 0, 0.6684], ["O", "4c", 0.1754, 0.1754, 0.5031], ["O", "4c", 0.2176, 0.2176, 0.8145], ["O", "4c", 0.2226, 0.2226, 0.1936]], "relaxed_in": "r²SCAN+U (U = 3 eV on W)", "before_relaxation": {"source": "a calculated one from the Alexandria database", "space_group": "P4_2nm", "cell": {"a": 4.89, "c": 9.744}, "sites": [["Ca", "2a", 0, 0, 0], ["Ta", "2a", 0, 0, 0.3377], ["W", "2a", 0, 0, 0.6683], ["O", "4c", 0.1759, 0.1759, 0.5013], ["O", "4c", 0.217, 0.217, 0.8151], ["O", "4c", 0.2189, 0.2189, 0.1926]]}}, "values": {"formation_energy_eV_per_atom": -2.871, "energy_above_hull_meV_per_atom": 93, "band_gap_eV": 1.65, "gap_is_direct": true, "least_direct_gap_eV": 1.65, "density_g_per_cm3": 7.4, "volume_Å3_per_atom": 12.48, "magnetic_order": "ferromagnetic", "kind_of_order_is_decided_in_this_method": true, "net_moment_μB_per_formula_unit": 1.0, "band_gap_with_spin_orbit_eV": 1.65, "dimensions_of_bonding": 3, "is_polar": true, "nearest_neighbours_Å": {"W–O": 1.91, "Ta–O": 1.94, "Ca–O": 2.22}, "neighbours": {"Ca": "6 O (2 at 2.22, 2 at 2.33 and 2 at 2.41 Å) [CaO₆ octahedron, angles 78 to 101°]", "Ta": "6 O (2 at 1.94, 2 at 1.98 and 2 at 2.07 Å) [TaO₆ octahedron, angles 74 to 96°]", "W": "6 O (2 at 1.91, 2 at 1.99 and 2 at 2.05 Å) [WO₆ octahedron, angles 74 to 97°]", "O1": "1 Ta at 1.98 Å, 1 W at 1.99 Å and 1 Ca at 2.22 Å", "O2": "1 Ta at 1.94 Å, 1 W at 2.05 Å (Ta–O–W 144°) and 1 Ca at 2.33 Å", "O3": "1 W at 1.91 Å, 1 Ta at 2.07 Å (W–O–Ta 145°) and 1 Ca at 2.41 Å"}, "shortest_distances_of_other_pairs_Å": {"Ta–W": 3.18, "Ca–W": 3.2, "Ca–Ta": 3.27}, "lowest_mixture_of_other_formulas": [{"formula": "CaWO4", "space_group": "I4_1/a", "share_of_atoms": 0.5, "formation_energy_eV_per_atom": -2.815, "structure_is_from": "the Materials Project"}, {"formula": "CaTa4O11", "space_group": "P6_322", "share_of_atoms": 0.444, "formation_energy_eV_per_atom": -3.318, "structure_is_from": "the Materials Project"}, {"formula": "WO2", "space_group": "P4_2/mnm", "share_of_atoms": 0.042, "formation_energy_eV_per_atom": -1.988, "structure_is_from": "the Materials Project"}, {"formula": "W", "share_of_atoms": 0.014}], "energy_above_that_mixture_meV_per_atom": 93}, "notes_on_the_results": {"notes": ["Through its 6 O, Ca shares edges with 1 Ta and 1 W, and corners with 4 Ta and 4 W. Through its 6 O, Ta shares edges with 1 Ca and 1 W, and corners with 4 Ca and 4 W. Through its 6 O, W shares edges with 1 Ca and 1 Ta, and corners with 4 Ca and 4 Ta.", "The lowest calculated mixture of competing phases rests on the fitted energy of W, with which that metal's compounds are usually off by 0.1 eV for each of its atoms, and seldom by over 0.3. Alloys and other metal-rich compounds of W are left out in r²SCAN+U, and one of them might lower the mixture.", "Occupations of the d shells' natural orbitals, out of 1 for each spin, with U = 3 eV on W: W, majority 0.97, 0.38, 0.34, 0.31, 0.30 and minority 0.36, 0.34, 0.27, 0.26, 0.17.", "The electrons with a U may settle in several states, and this is the lowest that a search found in this cell.", "The band gap is direct, at Γ. Both edges of the gap belong to the majority spin. The valence bands are as high at a point near k = (0.5, 0.5, 0.22), to within 0.01 eV. Here k is in the reciprocal axes of the conventional cell."]}, "run_times": {"relaxation_and_ground_state": ["The learned potential PET-MAD, first guess at the structure, which DFT may not use (18 atoms): 20 s on 4 vCPUs (AMD EPYC).", "r²SCAN+U single point, 11 runs: from 14 s (18 atoms, 75 k-points, light settings) to 50 s (36 atoms, 32 k-points, spin-polarised, light settings) on 4 vCPUs (AMD EPYC), summing to 5.1 min.", "r²SCAN+U single point, 9 runs (spin-polarised): from 16 s (18 atoms, 192 k-points) to 3.4 min (72 atoms, 64 k-points) on 16 vCPUs (AMD EPYC), summing to 8.3 min.", "r²SCAN+U search for the lowest filling of the orbitals, 2 runs (18 atoms, 18 k-points, spin-polarised, light settings): 15 s to 2.5 min each on 4 vCPUs (AMD EPYC).", "r²SCAN+U relaxation (18 atoms, 100 k-points, spin-polarised, 7 steps): 33 s on 16 vCPUs (AMD EPYC).", "r²SCAN+U single point with band energies, 2 runs (18 atoms, 256 k-points, spin-polarised): 24 s (bands at 9 k-points) and 26 s (bands at 47 k-points) on 16 vCPUs (AMD EPYC).", "r²SCAN+U single point with band energies (18 atoms, 32 k-points, bands at 15 k-points, spin-polarised): 32 s on 4 vCPUs (AMD EPYC).", "r²SCAN+U+SOC single point with band energies (18 atoms, 32 k-points, bands at 15 k-points): 47 s on 16 vCPUs (AMD EPYC).", "Together these used 3.4 vCPU-hours."]}}